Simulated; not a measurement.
{"formula": "BaAl4Sb2O12", "space_group": "I4/m", "property": "infrared spectrum", "method": {"name": "r²SCAN, from the harmonic vibrations at Γ and the Born charges", "program": "dft", "known_error": "In our tests of r²SCAN on 200 measured infrared and Raman lines of 41 crystals, half of the frequencies were within 1.6% and nine in ten within 7%, soft ones worst, but no intensity was compared with a measurement."}, "notes": ["By symmetry, the optical modes are 16Ag + 15Bg + 13Eg, seen in Raman spectra alone; 12Au + 15Eu, seen in infrared spectra alone; and 12Bu, seen in neither.", "Only a few kinds of bond are examined in naming a mode's motion, so it may also stretch others.", "The lines are at their harmonic, transverse frequencies. Stability away from Γ wasn't calculated. Intensities are areas, averaged over directions and for a mole of the formula as it's written. A relative one has the largest as 100, and is null where symmetry forbids the line. Brackets give the direction of the field that is absorbed. Only the main shares of the kinetic energy are given.", "The values leave out spin–orbit coupling.", "The remaining notes are on the crystal's structure and ground state.", "The gap in r²SCAN is typically 20 to 30% too narrow, by our tests."], "structure": {"cell": {"a": 9.88, "c": 8.784}, "sites": [["Ba", "4e", 0, 0, 0.2153], ["Al", "16i", 0.1499, 0.3341, 0.1654], ["Sb", "8h", 0.1628, 0.6495, 0], ["O", "8h", 0.1495, 0.1997, 0], ["O", "8h", 0.1582, 0.4525, 0], ["O", "16i", 0.0382, 0.6688, 0.1743], ["O", "16i", 0.1564, 0.2024, 0.3315]], "relaxed_in": "r²SCAN", "starting_structure": "a calculated one from the Materials Project"}, "values": {"infrared_active_lines": 27, "strongest_line_cm-1": 512, "its_intensity_km_per_mol": 4060, "total_intensity_km_per_mol": 13989, "highest_polar_longitudinal_frequency_cm-1": 844, "lines": [{"frequency_cm-1": 66, "symmetry": "Au (∥ c)", "relative_intensity": 0, "raman_active": false, "kinetic_energy": "Ba 80%"}, {"frequency_cm-1": 84, "symmetry": "Eg", "relative_intensity": null, "raman_active": true, "kinetic_energy": "Ba 99%"}, {"frequency_cm-1": 95, "symmetry": "Ag", "relative_intensity": null, "raman_active": true, "kinetic_energy": "Ba 94%"}, {"frequency_cm-1": 97, "symmetry": "Eu (⊥ c)", "relative_intensity": 7, "raman_active": false, "kinetic_energy": "Ba 78%"}, {"frequency_cm-1": 140, "symmetry": "Bg", "relative_intensity": null, "raman_active": true, "kinetic_energy": "Sb 68%, O 30%"}, {"frequency_cm-1": 147, "symmetry": "Ag", "relative_intensity": null, "raman_active": true, "kinetic_energy": "Sb 74%, O 17%"}, {"frequency_cm-1": 159, "symmetry": "Bu", "relative_intensity": null, "raman_active": false, "kinetic_energy": "Sb 63%, O 23%"}, {"frequency_cm-1": 172, "symmetry": "Eu (⊥ c)", "relative_intensity": 0, "raman_active": false, "kinetic_energy": "Sb 79%"}, {"frequency_cm-1": 174, "symmetry": "Bg", "relative_intensity": null, "raman_active": true, "kinetic_energy": "O 74%"}, {"frequency_cm-1": 179, "symmetry": "Ag", "relative_intensity": null, "raman_active": true, "kinetic_energy": "Sb 74%"}, {"frequency_cm-1": 192, "symmetry": "Eg", "relative_intensity": null, "raman_active": true, "kinetic_energy": "Sb 68%, O 17%"}, {"frequency_cm-1": 193, "symmetry": "Bg", "relative_intensity": null, "raman_active": true, "kinetic_energy": "Sb 67%, O 26%"}, {"frequency_cm-1": 221, "symmetry": "Au (∥ c)", "relative_intensity": 0, "raman_active": false, "kinetic_energy": "O 81%, Al 18%"}, {"frequency_cm-1": 242, "symmetry": "Bu", "relative_intensity": null, "raman_active": false, "kinetic_energy": "O 52%, Al 47%"}, {"frequency_cm-1": 242, "symmetry": "Ag", "relative_intensity": null, "raman_active": true, "kinetic_energy": "O 73%, Al 24%"}, {"frequency_cm-1": 257, "symmetry": "Bu", "relative_intensity": null, "raman_active": false, "kinetic_energy": "O 53%, Al 47%"}, {"frequency_cm-1": 261, "symmetry": "Eg", "relative_intensity": null, "raman_active": true, "kinetic_energy": "O 58%, Al 41%"}, {"frequency_cm-1": 269, "symmetry": "Eu (⊥ c)", "relative_intensity": 3, "raman_active": false, "kinetic_energy": "O 82%"}, {"frequency_cm-1": 285, "symmetry": "Au (∥ c)", "relative_intensity": 2, "raman_active": false, "kinetic_energy": "Al 61%, O 38%"}, {"frequency_cm-1": 301, "symmetry": "Eu (⊥ c)", "relative_intensity": 7, "raman_active": false, "kinetic_energy": "O 57%, Sb 23%, Al 20%"}, {"frequency_cm-1": 308, "symmetry": "Eu (⊥ c)", "relative_intensity": 8, "raman_active": false, "kinetic_energy": "O 69%, Sb 18%"}, {"frequency_cm-1": 317, "symmetry": "Au (∥ c)", "relative_intensity": 2, "raman_active": false, "kinetic_energy": "O 81%"}, {"frequency_cm-1": 322, "symmetry": "Eg", "relative_intensity": null, "raman_active": true, "kinetic_energy": "O 61%, Al 36%"}, {"frequency_cm-1": 323, "symmetry": "Ag", "relative_intensity": null, "raman_active": true, "kinetic_energy": "O 64%, Al 31%"}, {"frequency_cm-1": 331, "symmetry": "Bg", "relative_intensity": null, "raman_active": true, "kinetic_energy": "O 72%"}, {"frequency_cm-1": 356, "symmetry": "Bu", "relative_intensity": null, "raman_active": false, "kinetic_energy": "O 62%, Al 26%"}, {"frequency_cm-1": 360, "symmetry": "Eg", "relative_intensity": null, "raman_active": true, "kinetic_energy": "Al 53%, O 41%"}, {"frequency_cm-1": 373, "symmetry": "Bg", "relative_intensity": null, "raman_active": true, "kinetic_energy": "O 62%, Al 37%"}, {"frequency_cm-1": 376, "symmetry": "Ag", "relative_intensity": null, "raman_active": true, "kinetic_energy": "O 79%, Al 18%"}, {"frequency_cm-1": 384, "symmetry": "Bu", "relative_intensity": null, "raman_active": false, "kinetic_energy": "O 92%", "motion": "stretches Al–O"}, {"frequency_cm-1": 387, "symmetry": "Eu (⊥ c)", "relative_intensity": 12, "raman_active": false, "kinetic_energy": "Al 53%, O 42%"}, {"frequency_cm-1": 396, "symmetry": "Au (∥ c)", "relative_intensity": 27, "raman_active": false, "kinetic_energy": "O 65%, Sb 24%"}, {"frequency_cm-1": 398, "symmetry": "Bu", "relative_intensity": null, "raman_active": false, "kinetic_energy": "O 65%, Al 35%"}, {"frequency_cm-1": 405, "symmetry": "Eu (⊥ c)", "relative_intensity": 0, "raman_active": false, "kinetic_energy": "O 72%, Al 26%"}, {"frequency_cm-1": 406, "symmetry": "Au (∥ c)", "relative_intensity": 4, "raman_active": false, "kinetic_energy": "Al 43%, O 35%, Sb 22%", "motion": "stretches Al–O"}, {"frequency_cm-1": 410, "symmetry": "Eg", "relative_intensity": null, "raman_active": true, "kinetic_energy": "Al 54%, O 46%"}, {"frequency_cm-1": 425, "symmetry": "Bg", "relative_intensity": null, "raman_active": true, "kinetic_energy": "Al 52%, O 33%, Sb 15%"}, {"frequency_cm-1": 432, "symmetry": "Eg", "relative_intensity": null, "raman_active": true, "kinetic_energy": "O 88%", "motion": "stretches Al–O"}, {"frequency_cm-1": 434, "symmetry": "Eu (⊥ c)", "relative_intensity": 20, "raman_active": false, "kinetic_energy": "O 83%", "motion": "stretches Al–O"}, {"frequency_cm-1": 436, "symmetry": "Au (∥ c)", "relative_intensity": 6, "raman_active": false, "kinetic_energy": "Al 59%, O 41%", "motion": "stretches Al–O"}, {"frequency_cm-1": 436, "symmetry": "Ag", "relative_intensity": null, "raman_active": true, "kinetic_energy": "O 68%, Al 25%", "motion": "stretches Al–O"}, {"frequency_cm-1": 442, "symmetry": "Bg", "relative_intensity": null, "raman_active": true, "kinetic_energy": "O 51%, Al 47%", "motion": "stretches Al–O"}, {"frequency_cm-1": 448, "symmetry": "Bu", "relative_intensity": null, "raman_active": false, "kinetic_energy": "Al 65%, O 28%", "motion": "stretches Al–O"}, {"frequency_cm-1": 460, "symmetry": "Ag", "relative_intensity": null, "raman_active": true, "kinetic_energy": "O 66%, Al 30%", "motion": "stretches Al–O"}, {"frequency_cm-1": 461, "symmetry": "Bg", "relative_intensity": null, "raman_active": true, "kinetic_energy": "O 86%", "motion": "stretches Al–O"}, {"frequency_cm-1": 466, "symmetry": "Eg", "relative_intensity": null, "raman_active": true, "kinetic_energy": "O 52%, Al 41%", "motion": "stretches Al–O"}, {"frequency_cm-1": 487, "symmetry": "Bg", "relative_intensity": null, "raman_active": true, "kinetic_energy": "O 49%, Al 44%"}, {"frequency_cm-1": 493, "symmetry": "Bu", "relative_intensity": null, "raman_active": false, "kinetic_energy": "O 86%", "motion": "stretches Al–O"}, {"frequency_cm-1": 496, "symmetry": "Au (∥ c)", "relative_intensity": 4, "raman_active": false, "kinetic_energy": "O 77%, Al 23%", "motion": "stretches Al–O"}, {"frequency_cm-1": 498, "symmetry": "Ag", "relative_intensity": null, "raman_active": true, "kinetic_energy": "Al 60%, O 38%"}, {"frequency_cm-1": 512, "symmetry": "Eu (⊥ c)", "relative_intensity": 100, "raman_active": false, "kinetic_energy": "O 57%, Al 42%", "motion": "stretches Al–O"}, {"frequency_cm-1": 516, "symmetry": "Ag", "relative_intensity": null, "raman_active": true, "kinetic_energy": "O 51%, Al 39%"}, {"frequency_cm-1": 523, "symmetry": "Bg", "relative_intensity": null, "raman_active": true, "kinetic_energy": "O 81%, Al 19%", "motion": "stretches Al–O"}, {"frequency_cm-1": 529, "symmetry": "Au (∥ c)", "relative_intensity": 76, "raman_active": false, "kinetic_energy": "O 62%, Al 36%", "motion": "stretches Al–O"}, {"frequency_cm-1": 532, "symmetry": "Eu (⊥ c)", "relative_intensity": 11, "raman_active": false, "kinetic_energy": "O 71%, Al 28%", "motion": "stretches Al–O"}, {"frequency_cm-1": 534, "symmetry": "Eg", "relative_intensity": null, "raman_active": true, "kinetic_energy": "O 90%", "motion": "stretches Al–O"}, {"frequency_cm-1": 550, "symmetry": "Eg", "relative_intensity": null, "raman_active": true, "kinetic_energy": "O 81%, Al 19%", "motion": "stretches Al–O"}, {"frequency_cm-1": 553, "symmetry": "Ag", "relative_intensity": null, "raman_active": true, "kinetic_energy": "O 92%", "motion": "stretches Al–O"}, {"frequency_cm-1": 563, "symmetry": "Bu", "relative_intensity": null, "raman_active": false, "kinetic_energy": "O 82%, Al 15%", "motion": "stretches Al–O"}, {"frequency_cm-1": 584, "symmetry": "Eg", "relative_intensity": null, "raman_active": true, "kinetic_energy": "O 93%", "motion": "stretches Sb–O and Al–O"}, {"frequency_cm-1": 588, "symmetry": "Ag", "relative_intensity": null, "raman_active": true, "kinetic_energy": "O 66%, Al 31%", "motion": "stretches Al–O"}, {"frequency_cm-1": 590, "symmetry": "Eu (⊥ c)", "relative_intensity": 7, "raman_active": false, "kinetic_energy": "O 68%, Al 30%", "motion": "stretches Al–O and Sb–O"}, {"frequency_cm-1": 595, "symmetry": "Bu", "relative_intensity": null, "raman_active": false, "kinetic_energy": "O 84%", "motion": "stretches Al–O and Sb–O"}, {"frequency_cm-1": 604, "symmetry": "Bg", "relative_intensity": null, "raman_active": true, "kinetic_energy": "O 89%", "motion": "stretches Sb–O"}, {"frequency_cm-1": 612, "symmetry": "Au (∥ c)", "relative_intensity": 0, "raman_active": false, "kinetic_energy": "O 95%", "motion": "stretches Al–O"}, {"frequency_cm-1": 615, "symmetry": "Bg", "relative_intensity": null, "raman_active": true, "kinetic_energy": "O 89%"}, {"frequency_cm-1": 618, "symmetry": "Ag", "relative_intensity": null, "raman_active": true, "kinetic_energy": "O 98%", "motion": "stretches Sb–O"}, {"frequency_cm-1": 631, "symmetry": "Eu (⊥ c)", "relative_intensity": 2, "raman_active": false, "kinetic_energy": "O 81%, Al 16%", "motion": "stretches Al–O and Sb–O"}, {"frequency_cm-1": 647, "symmetry": "Eg", "relative_intensity": null, "raman_active": true, "kinetic_energy": "O 84%"}, {"frequency_cm-1": 653, "symmetry": "Ag", "relative_intensity": null, "raman_active": true, "kinetic_energy": "O 83%", "motion": "stretches Sb–O"}, {"frequency_cm-1": 664, "symmetry": "Eu (⊥ c)", "relative_intensity": 14, "raman_active": false, "kinetic_energy": "O 85%", "motion": "stretches Sb–O"}, {"frequency_cm-1": 665, "symmetry": "Au (∥ c)", "relative_intensity": 2, "raman_active": false, "kinetic_energy": "O 93%", "motion": "stretches Sb–O"}, {"frequency_cm-1": 687, "symmetry": "Bu", "relative_intensity": null, "raman_active": false, "kinetic_energy": "O 82%, Al 17%", "motion": "stretches Al–O"}, {"frequency_cm-1": 703, "symmetry": "Bg", "relative_intensity": null, "raman_active": true, "kinetic_energy": "O 78%, Al 19%", "motion": "stretches Al–O"}, {"frequency_cm-1": 712, "symmetry": "Ag", "relative_intensity": null, "raman_active": true, "kinetic_energy": "O 95%", "motion": "stretches Sb–O and Al–O"}, {"frequency_cm-1": 725, "symmetry": "Bg", "relative_intensity": null, "raman_active": true, "kinetic_energy": "O 93%", "motion": "stretches Sb–O and Al–O"}, {"frequency_cm-1": 727, "symmetry": "Bu", "relative_intensity": null, "raman_active": false, "kinetic_energy": "O 92%", "motion": "stretches Sb–O and Al–O"}, {"frequency_cm-1": 744, "symmetry": "Au (∥ c)", "relative_intensity": 2, "raman_active": false, "kinetic_energy": "O 96%", "motion": "stretches Al–O and Sb–O"}, {"frequency_cm-1": 752, "symmetry": "Eg", "relative_intensity": null, "raman_active": true, "kinetic_energy": "O 90%", "motion": "stretches Al–O"}, {"frequency_cm-1": 763, "symmetry": "Ag", "relative_intensity": null, "raman_active": true, "kinetic_energy": "O 98%", "motion": "stretches Sb–O and Al–O"}, {"frequency_cm-1": 768, "symmetry": "Eu (⊥ c)", "relative_intensity": 10, "raman_active": false, "kinetic_energy": "O 91%", "motion": "stretches Al–O and Sb–O"}, {"frequency_cm-1": 787, "symmetry": "Eu (⊥ c)", "relative_intensity": 16, "raman_active": false, "kinetic_energy": "O 90%", "motion": "stretches Sb–O and Al–O"}, {"frequency_cm-1": 830, "symmetry": "Bg", "relative_intensity": null, "raman_active": true, "kinetic_energy": "O 87%", "motion": "stretches Al–O and Sb–O"}]}, "ground_state": {"method": "r²SCAN", "program": "dft", "energy_above_hull_meV_per_atom": 0, "magnetic_order": "none"}, "notes_on_the_results": {"notes": ["The Born charges, as means over directions and each element's atoms, are 2.86 for Ba, 2.98 for Al, 4.49 for Sb and −1.98 for O. A line's dipole needn't follow from the mean Born charges, since their principal values run from 2.19 to 3.19 for Ba and from −2.63 to −1.30 for O."]}, "run_times": {"this_property": ["r²SCAN DFPT Γ-point phonons, permittivity and Born charges with their ground state (38 atoms, 3×3×3 k-mesh, further k-points of its own for the field's response): 86 s on 16 vCPUs (AMD EPYC)."]}}